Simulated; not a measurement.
{"formula": "GaO", "space_group": "P4_12_12", "property": "point defect", "of": {"defect": "F on O's site"}, "method": {"name": "r²SCAN supercell at one k-point, searched from several starting structures in PBEsol, corrected for its size, and set against HSE06's band edges", "program": "VASP 6.6.1, with our DFT code for the band edges and the permittivity, and pydefect 0.10.1 for the correction"}, "notes": ["Charges from +1 to −3 were calculated, in a supercell of 64 atoms whose images lie 10.7 Å apart. There, at one mean-value k-point, away from Γ, VASP relaxed 20 defect structures with PBEsol, and then, with r²SCAN, the best at each charge that the defect held. A relaxation stops, often at its first step in the second functional, once it is predicted to gain under 4 meV more in the first or 8 meV in the second, and that gain is counted. One that runs out of steps may have up to 50 meV left. The size correction (after Kumagai and Oba) uses a static permittivity of 6.7 to 7.2 by axis.", "The remaining notes are on the crystal's structure and ground state.", "The crystal lies 61 meV per atom above another structure of this formula, one from our own calculations in space group Pbca.", "The gap in r²SCAN is typically 20 to 30% too narrow, by our tests."], "caution": "Some of these results are doubtful; see the notes after them.", "structure": {"cell": {"a": 5.351, "c": 8.961}, "sites": [["Ga", "8b", 0.0532, 0.1641, 0.1523], ["O", "8b", 0.0587, 0.7375, 0.4604]], "relaxed_in": "r²SCAN", "starting_structure": "a calculated one from the Alexandria database"}, "values": {"host_band_gap_eV": 4.86, "stable_charges": [1, -1], "further_charges_may_be_stable": true, "transition_levels": [{"charges": "+1/-1", "above_valence_band_eV": 3.0, "below_conduction_band_eV": 1.86}], "formation_energy_with_fermi_level_at_valence_band_top_eV": {"+1": -1.73, "0": 1.7, "-1": 4.29}, "formation_energy_with_fermi_level_in_mid_gap_eV": 0.71, "growth_for_these_energies": {"favours_the_defect": "most", "chemical_potentials_from_elements_at_0_K_eV": {"F": -3.87, "O": -3.48}, "in_equilibrium_with": ["the phases into which the crystal would decompose, in its place", "elemental Ga", "solid Ga₂O₃ from the Materials Project", "solid GaF₃ from the Materials Project"]}, "capture_of_a_carrier": {"charge_before": -1, "captures": "hole", "zero_phonon_line_eV": 2.59, "relaxation_energy_eV": 0.95, "mean_phonon_energy_meV": 39, "huang_rhys_factor": 24.5, "classical_barrier_to_nonradiative_capture_eV": 0.7, "emission_peak_if_radiative_eV": 1.63, "emission_width_at_300_K_eV": 0.57}}, "ground_state": {"method": "r²SCAN", "program": "our DFT code", "energy_above_hull_meV_per_atom": 61, "magnetic_order": "none"}, "notes_on_the_results": {"notes": ["Aligned by the mean electrostatic potential, HSE06's valence-band top lies 0.42 eV below r²SCAN's, and its conduction-band bottom 0.36 eV above r²SCAN's, whose gap is 4.08 eV with the supercell's settings. Unless it is said below, a deep level stays put while those edges move, so its depth changes by that edge's shift.", "The level (+1/−1) takes more than one electron at once (negative U), and there the charge 0 lies 0.42 eV higher.", "At a charge of +1, it has 3 Ga at 2.01 to 2.20 Å, where O had 3 Ga at 1.86 to 1.92 Å. At a charge of −1, it has 1 Ga at 1.93 Å, where O had 3 Ga at 1.86 to 1.92 Å (of which 2 Ga are now 2.58 to 2.86 Å away), and lies 1.8 Å off the site, and one O atom has moved 0.7 Å away from the defect's site. At a charge of −3, it has 3 Ga at 2.13 to 2.44 Å and 1 O at 2.48 Å, where O had 3 Ga at 1.86 to 1.92 Å (of which 2 Ga are now 2.96 to 4.58 Å away), and lies 2.3 Å off the site, and one Ga atom has moved 1.3 Å away from the defect's site.", "These energies put the crystal 31 meV per atom above its competing phases of other formulas, so it is taken as level with them, which narrows the chemical potentials' range or fixes them.", "At a charge of −1 the defect can capture a hole from the valence-band top, which frees 2.59 eV. The atoms then move, by 5.9 amu^½ Å in mass-weighted distance, and give 0.95 eV to phonons, so the emission peaks at 1.63 eV. Of that relaxation, 0.20 eV is the correction for the cell's size, mostly for the ions' polarisation beyond it. The motion and its forces are only those within the cell. By the forces that set off that motion, the phonons' mean energy is 39 meV, and so the Huang–Rhys factor is 25. That makes the band 0.45 eV wide at half its height in the cold, and 0.57 eV at 300 K. The two states' parabolas cross 0.70 eV up, which is the classical barrier to capture without light. Any error in HSE06's gap passes into these energies. This capture is at the level (0/−1), 2.59 eV above the valence-band top and 2.27 eV below the conduction-band bottom. That isn't among the levels above, since the state at a charge of 0 misses being stable by 0.42 eV where it comes nearest. In that state, with one unpaired electron and 45% of the atoms' spin on two Ga, it has 2 Ga at 1.95 to 2.07 Å, where O had 3 Ga at 1.86 to 1.92 Å (of which 1 Ga is now 2.65 Å away), and lies 1.1 Å off the site. Stiff modes rule the phonons' mean energy, so the Huang–Rhys factor is a lower bound. The hole is taken from its band's edge, though by this method it first traps itself in this crystal, by 0.51 eV, which would lower the zero-phonon line by as much. In our tests in GaN, this method's emission peaks were 0.15 to 0.9 eV too low.", "At a charge of −3, but for the move of the conduction-band bottom to HSE06's, electrons are bound hardly more deeply than in the perfect crystal, if at all, and may lie on the host. So that charge isn't counted. Whether a charge more negative than −1 is stable isn't known, since that turns on an energy that this method can't give.", "These numbers aren't settled, and are only for information. With the Fermi level at the valence-band top, the formation energy came out at 8.69 eV at a charge of −2 and 12.88 eV at −3. Counted from the valence-band top, the runs put the level (−1/−3) at 4.30 eV.", "F₂ and O₂ are taken as no richer than at 1000 K and 1 bar, and all else is at 0 K. With the Fermi level less than 1.73 eV above the valence-band top, or less than 0.58 eV below the conduction-band bottom, its energy is below zero, so it would form until it had pushed the Fermi level back.", "At a charge of −3 it has moved so far that it is really an interstitial beside a vacancy. Only the nearest neighbours are listed, so longer bonds may be left out. HSE06 often makes so wide a gap too narrow, by a few tenths of an eV or, in the widest, by over 2 eV, so levels may lie further from one edge or both than is given, and one just inside the true gap may be missed. The edges' error also passes into the formation energies of charged states, and of those with a shallow or localised carrier."], "on_the_method": {"known_error": "Twenty donors' levels were 0.15 eV from measured ones on average, but the seven deeper than 0.1 eV were 0.4 off and the worst 1.4; formation energies were 0.5 eV off for Schottky and Frenkel pairs, nearly all in halides, and a like calculation of neutral oxygen vacancies was 0.8 eV off."}}, "run_times": {"this_property": ["Our DFT code, r²SCAN single point (16 atoms, 36 k-points): 9 s on 4 vCPUs (Intel Xeon).", "Our DFT code, HSE06 single point with band energies (16 atoms, 32 k-points, bands at 2 k-points): 55 s on 16 vCPUs (Intel Xeon).", "Our DFT code, r²SCAN single point with band energies (16 atoms, 72 k-points, bands at 4 k-points): 16 s on 4 vCPUs (Intel Xeon).", "Our DFT code, r²SCAN DFPT Γ-point phonons, permittivity and Born charges with their ground state (16 atoms, 36 k-points, further k-points of its own for the field's response): 52 s on 16 vCPUs (AMD EPYC).", "pydefect, finite-size charge corrections, 22 runs: 1 to 2 s each on 4 vCPUs (AMD EPYC), summing to 43 s.", "Its runs, timed or not, include those on the perfect crystal, and any on an element, but not those behind its hull of competing phases."]}}